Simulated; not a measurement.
{"material": "amorphous SiO₂/largely crystalline HfO₂ with an oxide layer of 75% In and 25% Ho", "family": "dipole layers between amorphous silica and largely crystalline hafnia", "design": {"dopant": "Ho", "codopant": "In", "share": 75}, "added_cations_1e14_per_cm2": {"Ho": 1.81, "In": 5.44}, "method": "Learned potentials made this structure. NEP89 quenched the two films, and PET-MAD relaxed them, and then, with every mass set to 25 u, melted the middle of the stack at 5000 K, held it at 3200 K for 4.5 ps, cooled it to 1400 K in 9 ps and then to 100 K, and relaxed it. r²SCAN in our DFT code at 500 eV (PAW, Γ point, dipole correction) then relaxed it for up to 12 steps, towards 0.12 eV/Å. Atoms tagged 0 stayed where the potentials put them, and those tagged 2 moved as one body. The undoped stacks' and crystalline oxides' values were calculated beforehand in our DFT code, with the same PAW files. A threshold shift is the vacuum step of a blank, which is the same stack with a layer of HfO₂, less this stack's. The learned potential is poor for open 4f shells, so it melted Y in place of Ho, and only the DFT relaxation tells the two apart. There Ho is trivalent, with its 4f electrons held in the core, so their levels are left out of the gap.", "check_against_measurements": "This method missed its check: for six elements, differences between mean shifts were 0.32 V off, where 0.25 was allowed and predicting no change gives 0.44. That supports a large change's direction, and not its size. The other quantities are unchecked. No measured shift was compared for Ho. No measured shift was compared for In.", "limits": "There is no silicon channel, gate metal or fixed charge, and the layer was put at the interface by hand. The potentials have no explicit long-range electrostatics. PET-MAD's energies favour large dipoles more than r²SCAN's do, so it probably exaggerates differences between layers. The slab's free faces can set its gap. The melt's height is fixed by an assumed volume for each oxide, which the added thickness mostly repeats.", "note": "This is one small glass. Its step scatters from glass to glass by 0.6 to 1.2 V, depending on the layer, so only the mean of many is a prediction. A state's shares are as our DFT code divides it among the atoms, and another division would give other shares.", "caution": "Some of these results are doubtful; see the notes after them.", "zero_of_the_shifts": "The blank only adds HfO₂ to HfO₂, which should shift nothing, yet its vacuum step lies 0.26 ± 0.05 V from that of the stack with no layer, for an unknown cause. So the zero of these shifts is unsure by about that much, and those from the blank were mostly more negative than the measured ones. This layer's mean shift is negative from the blank and positive from the stack with no layer, so the calculation doesn't show which way it moves a threshold.", "threshold_shift_of_all_cells_V": {"mean": -0.193, "standard_error": 0.067, "cells": 126, "mean_from_the_stack_with_no_layer": 0.059}, "r2SCAN": {"vacuum_step_hafnia_less_silica_eV": -2.22, "slab_gap_eV": 3.4, "highest_filled_state_shares": {"O": 0.96, "Si": 0.0, "Hf": 0.03, "In": 0.01, "Ho": 0.0}, "lowest_empty_state_shares": {"O": 0.56, "Si": 0.04, "Hf": 0.06, "In": 0.32, "Ho": 0.02}, "threshold_shift_V": 0.276, "largest_force_left_eV_per_angstrom": 0.07, "dopants": {"Ho": {"effective_coordination_number": 4.89, "oxygen_bond_angstrom": 2.201, "share_of_its_oxygens_on_Si": 0.73, "share_of_its_oxygens_on_Hf": 0.36}, "In": {"effective_coordination_number": 5.07, "oxygen_bond_angstrom": 2.148, "share_of_its_oxygens_on_Si": 0.4, "share_of_its_oxygens_on_Hf": 0.64}}, "Si_O_Si_bridges": 40, "oxygens_on_one_Si": 16, "O_O_bonds": 0}, "structure_from_the_learned_potentials": {"cell_angstrom": [10.5, 10.5, 29.0], "elements": "O O O O O Si Si O Si Si Si Si O O O O O O Si O O O Si O Si Si O Si Si O O O O O O Si O O O O Si O O O O Si Si Si O O O Si Si Si O O O O O O O Si O O O Si O O Si Si O O Hf Hf O Hf Hf O Hf O O O O O Hf O O O O Hf O O Hf Hf Hf Hf Hf O Hf O O Hf Hf O O O O O O O O Hf O O Hf O Hf O O O O O Hf O O Hf O O O O O Hf O O O O Hf O Hf O O O Hf O O O In O Ho In O O O O O Ho O In O In In O O In", "tags": "11100010101011010011110001001100010111001110101101010011110111000111000021212112221112111112212111112221211122222222222121111112212221112112122211111111111111111111", "positions_angstrom": [[7.513, 0.746, 9.646], [1.312, 7.711, 9.735], [6.452, 1.661, 11.952], [3.056, 2.138, 5.211], [9.836, 2.84, 7.504], [6.588, 8.017, 8.46], [1.206, 7.357, 13.518], [6.633, 6.939, 7.256], [2.768, 8.276, 9.299], [5.746, 5.693, 6.768], [5.933, 5.529, 12.935], [9.728, 3.36, 5.949], [9.128, 9.337, 10.601], [4.129, 2.284, 15.442], [7.892, 8.933, 8.306], [0.232, 0.444, 11.796], [4.562, 0.267, 6.378], [6.863, 2.815, 7.444], [10.462, 5.649, 15.645], [9.152, 2.582, 11.169], [3.294, 3.647, 12.5], [6.61, 7.324, 9.914], [1.737, 2.535, 6.044], [1.404, 1.349, 7.121], [3.181, 6.99, 6.624], [0.946, 6.129, 9.925], [0.522, 5.616, 8.453], [4.098, 9.515, 7.245], [9.868, 9.641, 12.119], [4.653, 9.739, 12.752], [2.936, 9.624, 8.396], [5.341, 8.984, 8.134], [10.031, 4.957, 6.074], [8.87, 9.965, 13.368], [1.696, 6.51, 6.222], [0.068, 1.901, 11.083], [3.383, 8.778, 10.725], [4.539, 5.778, 12.11], [3.284, 7.019, 8.258], [5.412, 4.876, 8.129], [2.497, 2.206, 12.493], [0.605, 1.714, 9.57], [7.156, 6.524, 18.067], [1.871, 3.975, 6.813], [1.112, 2.794, 11.912], [6.883, 3.196, 5.849], [3.016, 5.174, 11.971], [2.945, 1.188, 15.367], [3.531, 8.483, 6.122], [3.473, 10.145, 15.6], [0.426, 2.668, 5.089], [4.027, 10.172, 11.352], [5.512, 3.273, 8.244], [0.095, 1.511, 8.076], [10.126, 6.002, 10.866], [0.026, 6.604, 14.341], [2.252, 5.3, 10.516], [2.309, 8.026, 14.538], [6.562, 4.777, 5.719], [3.1, 1.024, 11.556], [7.217, 5.245, 11.923], [8.553, 10.126, 9.165], [9.449, 0.382, 7.978], [4.343, 6.039, 6.044], [8.344, 2.953, 5.241], [6.203, 1.314, 10.425], [5.659, 2.711, 9.734], [6.859, 9.028, 15.263], [0.892, 5.282, 6.914], [4.426, 1.811, 6.002], [4.299, 2.592, 7.425], [5.72, 2.302, 5.154], [7.351, 1.845, 23.481], [0.277, 2.854, 19.867], [2.098, 0.702, 23.901], [0.355, 8.32, 19.766], [3.85, 1.852, 23.481], [5.546, 9.432, 20.117], [8.767, 0.431, 18.688], [2.095, 5.955, 23.909], [0.348, 3.105, 21.902], [9.098, 8.395, 23.85], [9.269, 7.1, 19.408], [6.006, 4.188, 13.878], [3.759, 3.085, 19.771], [5.603, 0.701, 23.904], [5.359, 6.928, 19.66], [7.668, 2.138, 14.565], [4.279, 1.554, 18.607], [7.494, 3.039, 19.783], [8.42, 3.262, 17.95], [0.345, 5.63, 22.094], [3.846, 7.105, 23.479], [7.92, 0.197, 15.051], [9.098, 9.763, 22.372], [5.176, 5.86, 17.808], [7.227, 7.98, 19.618], [5.651, 3.936, 20.147], [5.961, 2.878, 15.554], [1.845, 6.971, 19.891], [9.096, 5.953, 23.911], [0.347, 1.848, 23.482], [5.599, 9.766, 22.376], [3.629, 4.437, 18.235], [5.598, 5.957, 23.908], [3.333, 6.981, 17.938], [7.352, 9.349, 18.178], [0.913, 9.106, 17.947], [7.35, 0.38, 22.083], [5.597, 3.144, 23.856], [9.099, 3.14, 23.864], [2.097, 9.769, 22.372], [2.095, 8.396, 23.844], [0.347, 8.356, 21.892], [7.348, 7.102, 23.481], [0.347, 0.383, 22.086], [9.098, 4.512, 22.389], [7.357, 3.103, 21.903], [5.594, 8.398, 23.85], [3.776, 9.475, 18.126], [3.849, 8.357, 21.892], [9.075, 4.355, 20.277], [1.957, 5.494, 18.522], [1.046, 6.253, 16.747], [9.155, 9.555, 20.141], [5.557, 0.111, 18.096], [2.047, 4.334, 20.274], [7.353, 8.352, 21.894], [3.847, 5.63, 22.095], [2.085, 1.888, 19.97], [3.851, 0.383, 22.088], [5.598, 4.518, 22.386], [2.1, 3.143, 23.856], [9.053, 1.762, 20.266], [2.11, 9.542, 20.271], [5.175, 7.033, 16.217], [0.346, 7.104, 23.478], [8.946, 5.975, 16.226], [3.749, 8.208, 19.744], [9.097, 0.696, 23.902], [6.924, 1.234, 19.091], [7.35, 5.629, 22.095], [2.095, 4.516, 22.385], [3.85, 3.105, 21.899], [1.823, 1.444, 16.541], [6.264, 6.866, 13.777], [2.145, 0.439, 18.477], [0.057, 4.064, 15.371], [4.749, 8.573, 14.429], [7.224, 7.044, 15.739], [6.288, 0.928, 16.382], [0.398, 8.414, 12.551], [0.407, 4.152, 18.234], [5.106, 0.15, 10.249], [6.006, 4.293, 16.865], [7.748, 3.118, 12.607], [2.06, 6.164, 12.835], [8.249, 6.572, 10.712], [0.126, 1.337, 18.461], [8.937, 5.319, 18.285], [10.356, 2.48, 16.653], [2.238, 1.522, 13.941], [9.151, 0.608, 16.542], [2.308, 8.339, 16.594]]}, "structure_after_r2SCAN": {"cell_angstrom": [10.5, 10.5, 29.0], "elements": "O O O O O Si Si O Si Si Si Si O O O O O O Si O O O Si O Si Si O Si Si O O O O O O Si O O O O Si O O O O Si Si Si O O O Si Si Si O O O O O O O Si O O O Si O O Si Si O O Hf Hf O Hf Hf O Hf O O O O O Hf O O O O Hf O O Hf Hf Hf Hf Hf O Hf O O Hf Hf O O O O O O O O Hf O O Hf O Hf O O O O O Hf O O Hf O O O O O Hf O O O O Hf O Hf O O O Hf O O O In O Ho In O O O O O Ho O In O In In O O In", "tags": "11100010101011010011110001001100010111001110101101010011110111000111000021212112221112111112212111112221211122222222222121111112212221112112122211111111111111111111", "positions_angstrom": [[7.516, 0.772, 9.643], [1.288, 7.762, 9.695], [6.475, 1.678, 11.956], [3.056, 2.138, 5.211], [9.836, 2.84, 7.504], [6.588, 8.017, 8.46], [1.093, 7.464, 13.41], [6.633, 6.939, 7.256], [2.766, 8.281, 9.289], [5.746, 5.693, 6.768], [5.839, 5.711, 12.873], [9.728, 3.36, 5.949], [9.093, 9.375, 10.583], [3.899, 2.518, 15.37], [7.892, 8.933, 8.306], [-0.02, 0.654, 11.875], [4.562, 0.267, 6.378], [6.863, 2.815, 7.444], [10.197, 5.826, 15.478], [9.059, 2.838, 11.115], [3.24, 3.742, 12.436], [6.595, 7.354, 9.923], [1.737, 2.535, 6.044], [1.404, 1.349, 7.121], [3.181, 6.99, 6.624], [0.92, 6.184, 9.899], [0.522, 5.616, 8.453], [4.098, 9.515, 7.245], [9.743, 9.758, 12.106], [4.542, 9.932, 12.717], [2.936, 9.624, 8.396], [5.341, 8.984, 8.134], [10.031, 4.957, 6.074], [8.693, 9.98, 13.335], [1.696, 6.51, 6.222], [-0.07, 2.063, 11.056], [3.359, 8.826, 10.714], [4.476, 5.889, 11.999], [3.284, 7.019, 8.258], [5.412, 4.876, 8.129], [2.425, 2.315, 12.351], [0.517, 1.713, 9.591], [6.842, 6.74, 17.912], [1.871, 3.975, 6.813], [1.053, 2.94, 11.788], [6.883, 3.196, 5.849], [2.966, 5.272, 11.919], [2.745, 1.391, 15.25], [3.531, 8.483, 6.122], [3.299, 10.361, 15.51], [0.426, 2.668, 5.089], [3.955, 10.271, 11.279], [5.512, 3.273, 8.244], [0.095, 1.511, 8.076], [10.125, 6.082, 10.869], [-0.146, 6.704, 14.134], [2.227, 5.37, 10.47], [2.136, 8.166, 14.466], [6.562, 4.777, 5.719], [3.003, 1.121, 11.409], [7.182, 5.431, 11.953], [8.536, 10.144, 9.143], [9.449, 0.382, 7.978], [4.343, 6.039, 6.044], [8.344, 2.953, 5.241], [6.212, 1.344, 10.423], [5.686, 2.752, 9.749], [6.521, 9.252, 15.196], [0.892, 5.282, 6.914], [4.426, 1.811, 6.002], [4.299, 2.592, 7.425], [5.72, 2.302, 5.154], [6.955, 2.112, 23.297], [-0.114, 3.093, 19.685], [1.702, 0.968, 23.716], [-0.018, 8.568, 19.581], [3.454, 2.118, 23.296], [5.156, 9.694, 19.951], [8.374, 0.686, 18.504], [1.699, 6.222, 23.724], [-0.048, 3.372, 21.718], [8.702, 8.661, 23.666], [8.913, 7.333, 19.243], [5.866, 4.364, 13.808], [3.381, 3.318, 19.591], [5.207, 0.968, 23.72], [5.039, 7.183, 19.514], [7.518, 2.346, 14.505], [3.911, 1.776, 18.455], [7.1, 3.272, 19.595], [8.105, 3.416, 17.779], [-0.051, 5.897, 21.909], [3.45, 7.372, 23.294], [7.646, 0.361, 14.885], [8.702, 10.029, 22.187], [4.84, 6.054, 17.702], [6.897, 8.224, 19.463], [5.266, 4.208, 19.959], [5.755, 3.089, 15.47], [1.454, 7.22, 19.73], [8.7, 6.22, 23.727], [-0.049, 2.114, 23.297], [5.203, 10.033, 22.191], [3.256, 4.657, 18.065], [5.202, 6.224, 23.723], [3.011, 7.193, 17.837], [6.971, 9.582, 18.025], [0.562, 9.314, 17.762], [6.954, 0.646, 21.899], [5.201, 3.41, 23.671], [8.703, 3.406, 23.679], [1.701, 10.035, 22.188], [1.699, 8.663, 23.66], [-0.049, 8.623, 21.707], [6.952, 7.369, 23.296], [-0.049, 0.65, 21.901], [8.702, 4.779, 22.204], [6.961, 3.369, 21.718], [5.198, 8.664, 23.666], [3.404, 9.693, 17.985], [3.453, 8.624, 21.708], [8.671, 4.601, 20.086], [1.601, 5.731, 18.368], [0.765, 6.453, 16.574], [8.766, 9.803, 19.96], [5.187, 0.335, 17.914], [1.674, 4.578, 20.102], [6.957, 8.618, 21.71], [3.451, 5.896, 21.911], [1.7, 2.138, 19.784], [3.455, 0.65, 21.904], [5.202, 4.784, 22.201], [1.704, 3.409, 23.671], [8.667, 2.006, 20.092], [1.726, 9.798, 20.094], [4.856, 7.206, 16.11], [-0.05, 7.371, 23.293], [8.689, 6.204, 16.048], [3.4, 8.441, 19.598], [8.701, 0.963, 23.717], [6.524, 1.472, 18.941], [6.954, 5.896, 21.91], [1.699, 4.782, 22.2], [3.454, 3.372, 21.714], [1.537, 1.628, 16.354], [6.067, 7.06, 13.719], [1.774, 0.666, 18.308], [-0.25, 4.236, 15.215], [4.481, 8.724, 14.349], [6.93, 7.276, 15.678], [6.038, 1.156, 16.258], [0.339, 8.579, 12.477], [0.046, 4.394, 18.067], [5.089, 0.212, 10.218], [5.725, 4.476, 16.815], [7.621, 3.29, 12.553], [2.021, 6.289, 12.785], [8.274, 6.71, 10.728], [-0.237, 1.56, 18.291], [8.606, 5.526, 18.094], [10.03, 2.632, 16.452], [2.116, 1.63, 13.784], [8.857, 0.732, 16.387], [2.033, 8.562, 16.487]]}, "notes_on_the_results": {"known_limit": "Where our DFT code holds a lanthanide's 4f shell in the core, it uses pslibrary's PAW files with an added f projector. That projector was set by agreement with VASP, so a repeat in VASP isn't wholly independent. "}, "run_times": ["melt and quench of 2 cells with the learned potential PET-MAD, 64 runs (164 atoms): 1,989 to 6,169 s each on 4 vCPUs (AMD EPYC, Intel Xeon).", "r²SCAN relaxation in our DFT code, 128 runs (164 atoms): 141 to 1,187 s each on 16 vCPUs (AMD EPYC, Intel Xeon).", "HSE06 single point in our DFT code, 4 runs (164 atoms): 423 to 1,317 s each on 16 vCPUs (AMD EPYC, Intel Xeon)."]}